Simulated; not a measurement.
{"fragment": "SiH4", "formula": "SiH4", "covered_by": "N(CH3)2*, 3 in the cell, or 2.7 a nm²", "face": "Mo(110)", "about": "Part of a network of reactions for the thermal atomic layer deposition of Mo on itself. The slab was cut from the crystal at rev-vdW-DF2's lattice (a = 3.149 Å), and is 6.7 Å thick, with its lowest 50% of atoms held. In rev-vdW-DF2's tests of this slab with Cl, CO and an adatom, a finer k-mesh than the energies' moved an energy of adsorption by up to 0.03 eV (1.5%), a wider cell (where the site was the same) by 0.02 eV (0.8%), and more held layers by 0.02 eV (0.9%), where the percentages are of those energies' mean size. ", "method": "Plane-wave PAW DFT in our DFT code. rev-vdW-DF2 made the structures and vibrations, from starts that learned potentials proposed, and r²SCAN+rVV10, optB88-vdW and RPBE are single points on those structures. optB88-vdW is close kin to rev-vdW-DF2, so their agreement shows little. RPBE has no dispersion, so it binds large fragments too weakly, to the slab and to each other. A star marks what is adsorbed. Energies are electronic, with no zero-point energy unless they say so. PET-MAD ran with D3 dispersion. The slab is Mo64, with its lowest 32 atoms held, in a cell of 1.12 nm² by 22.5 Å, with a dipole correction. Its k-mesh is 2×2 shifted for structures and 3×3 for energies, which are extrapolated from a Gaussian smearing of 0.2 eV. Each energy had a search for lower electronic states. rev-vdW-DF2's also tested for a magnet, and the other methods have spin only where it found one. In a bond or a structure the slab's atoms are marked (s) and the layer's (l), and z is from the slab's highest atom under the layer alone. Atoms count as bonded within 1.22 times the sum of their covalent radii plus 0.1 Å, and hollows of different stacking aren't told apart. Wavenumbers are with the slab held still, so by the reduced mass the stretch of a bond to one of its atoms is too low, by up to about half where that atom is much the lighter. The layer is held still too, so the stretch of a heavy atom's bond to one of its light atoms can be several times too low. The layer's copies are spectators, and whatever the equation names is added to them. Every structure has that same count, which stay whole on the slab but are arranged anew, and its energy is taken against the layer alone, as its own search arranged it, which needn't be the lowest way. What is added can squeeze the spectators into the rest of a small cell, which can cost more than on a wide face at this coverage. Only a metal atom that is added, bare or in a complex, may bond to spectators, and not if one of its ligands is their like. Any other bond to one counts as another species, and so as another step. Whether such a layer would form, or last at a process's temperature, isn't tested here.", "the_layer_alone_in_rev-vdW-DF2": {"copies_by_their_bonds": {"N to 2 Mo": 3}}, "known_errors": ["Against 9 binding energies of H, O and small molecules on Ru, Rh and Ir, derived from measurements, the mean absolute error was 0.33 eV (29% of the mean size) in rev-vdW-DF2, 0.49 (43%) in r²SCAN+rVV10, 0.33 (29%) in optB88-vdW and 0.29 (25%) in RPBE. In rev-vdW-DF2, all of them were too strong. RPBE's error is mostly that of NH₃ and two alkanes, which it binds too weakly or not at all. In rev-vdW-DF2, 7 differences between them of over 0.2 eV (0.61 on average) were 25% off, and 100% had the right sign. So rev-vdW-DF2 missed our pass mark (0.2 eV and 25%, with differences under 50% off and 85% right in sign). Trends between faces are barely tested. No measured case had a halogen, a precursor or a large ligand, or was on Mo or a compound.", "That check is of clean faces. Among spectators only two values were checked, water's binding among O on Ru and CO's barrier to burning among O on Rh (with 0.44 of a layer, against the measured 0.5), and the mean absolute error was 0.18 eV (20% of the mean size) in rev-vdW-DF2, 0.33 (37%) in r²SCAN+rVV10, 0.18 (21%) in optB88-vdW and 0.27 (30%) in RPBE. These are too few for a pass.", "A lower arrangement may exist. A fragment that is no step's reactant has seldom had such a start.", "Of 161 random states and tops on covered faces, a search twice as long from another seed found one lower by over 0.1 eV for 29 (18%), by 1.12 eV at most, and only a higher one for 25. It found one for 1 of the 2 that had none.", "In 14 random cases with no spin in the narrower cells, VASP's r²SCAN+rVV10 gave the saddles' heights over their two ends within 0.008 eV of this program's on average (1.0% of their mean size), and 0.04 eV at worst."], "search": "The learned potential PET-MAD relaxed 56 starts, and then 32 changes to the lowest. The starts brought the free molecule down onto the layer or into a hole in it, or took its poses from the clean face, so a lower form may lie behind a barrier. Some were set aside, as it broke up (36 starts). Another learned potential relaxed the lowest again. DFT relaxed 5 of the proposed structures. The given state is from one that was taken from the path of a step.", "reaction": "SiH4(g) → SiH4*", "its_energy_eV": {"covered": {"rev-vdW-DF2": -2.54, "r²SCAN+rVV10": -2.88, "optB88-vdW": -2.36, "RPBE": -1.82, "range": "1.06 eV, 44% of their mean size (0.52 eV without RPBE)", "signs": "agree"}}, "entrance": "PET-MAD pressed the molecule through the layer onto the slab and lifted it off in several ways, and DFT relaxed only the highest point of the lowest one or two, with the height of its centre held and springs that keep its bonds from stretching far, which can raise it. A point whose layer then moved by over 0.8 Å is passed over, so the easiest way in may be lower. It lay 3.6 Å from the slab, and at -0.20 eV against the free molecule in rev-vdW-DF2. So no clear barrier over the gas was seen, but the potential may hide one further in. The layer moved by up to 0.5 Å in that relaxation, so a point further in may lie higher.", "in_rev-vdW-DF2": {"bonded": "Si to 3 Mo; H to 1 Mo (×3)", "bonds_to_the_slab_Å": {"Si1–Mo(s)": [2.5, 2.52, 2.59], "H2–Mo(s)": [1.82], "H4–Mo(s)": [1.82], "H5–Mo(s)": [1.87]}, "own_bonds_Å": {"Si1–H2": 1.76, "Si1–H3": 1.5, "Si1–H4": 1.76, "Si1–H5": 1.72}, "bader_charge_e": -0.75, "bader_charges_e": {"Si1": 1.43, "H2": -0.5, "H3": -0.64, "H4": -0.5, "H5": -0.54}, "work_function_eV": {"the_layer_alone": 3.48, "with_it": 3.48}, "wavenumbers_cm-1": "180 196 309 344 345 534 574 650 923 969 1032 1404 1537 1553 2103", "to_the_nearest_spectators_Å": ["H2–H(l) 2.74", "Si1–H(l) 3.01", "H5–H(l) 3.61"], "structure_Å": "Si1 0.00 0.00 1.80; H2 1.16 1.32 1.73; H3 0.14 -0.11 3.28; H4 -0.77 -1.59 1.74; H5 -1.44 0.94 1.82; Mo(s) -0.50 -1.62 -0.06; Mo(s) -1.52 1.01 -0.04; Mo(s) 1.39 0.97 -0.04; H(l) 0.80 4.01 2.11; H(l) 2.02 -2.19 2.20; H(l) -4.54 2.01 3.34"}, "notes": ["So that value says nothing of the layer's effect, and isn't given."], "doubts": ["Some of these results are doubtful; see the notes after them."], "notes_on_the_results": {"doubts": ["In rev-vdW-DF2 3 of 5 starts of SiH4* didn't stay as they were. The lowest of those became SiH3* + H*, 0.47 eV below the given state, which may be short-lived.", "On PET-MAD 36 of 56 starts of SiH4* broke up, so it may split where it reaches the slab, as most of those starts put it in a ready hole in the layer. Its state is only the lowest that stayed whole."]}, "run_times": ["a search for a fragment's layers with the learned potential PET-MAD (136 atoms): 2,316 s on 16 vCPUs (AMD EPYC).", "anneals by molecular dynamics, and relaxations with a learned potential, and not DFT (91 atoms): 99 s on one shared H100.", "relaxations with a learned potential, and not DFT, 2 runs (91 to 96 atoms): 2 to 3 s each on one shared H100.", "rev-vdW-DF2 relaxation of a slab in our DFT code, 9 runs (91 to 96 atoms): 61 to 644 s each on 16 vCPUs (AMD EPYC, Intel Xeon).", "rev-vdW-DF2 single point on a slab in our DFT code, with a search for lower electronic states, 7 runs (91 to 96 atoms): 29 to 574 s each on 16 vCPUs (AMD EPYC, Intel Xeon).", "a search for a fragment's poses with the learned potential PET-MAD (69 atoms): 153 s on 16 vCPUs (AMD EPYC).", "a search for a fragment's poses among spectators with the learned potential PET-MAD (96 atoms): 673 s on 16 vCPUs (AMD EPYC).", "r²SCAN+rVV10 single point on a slab in our DFT code, with a search for lower electronic states, 4 runs (91 to 96 atoms): 233 to 415 s each on 16 vCPUs (Intel Xeon).", "optB88-vdW single point on a slab in our DFT code, with a search for lower electronic states, 4 runs (91 to 96 atoms): 55 to 137 s each on 16 vCPUs (AMD EPYC, Intel Xeon).", "RPBE single point on a slab in our DFT code, with a search for lower electronic states, 4 runs (91 to 96 atoms): 36 to 119 s each on 16 vCPUs (AMD EPYC, Intel Xeon).", "rev-vdW-DF2 force constants of an adsorbate by finite differences in our DFT code (96 atoms): 845 s on 16 vCPUs (Intel Xeon).", "rev-vdW-DF2 relaxation with a molecule's height held in our DFT code, with the learned potential PET-MAD choosing the steps, 2 runs (96 atoms): 123 to 306 s each on 16 vCPUs (Intel Xeon)."]}